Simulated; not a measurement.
{"material": "amorphous Hf₅₀Al₁₈Si₁₈Zr₁₄ oxynitride with 44% N", "family": "amorphous high-κ oxides", "design": {"base": "Hf", "second": "Al", "second_percent": 18, "third": "Zr", "third_percent": 14, "fourth": "Si", "fourth_percent": 18, "nitrogen": 44}, "nominal_atomic_percent": {"Al": 7.02, "Hf": 19.49, "N": 26.85, "O": 34.17, "Si": 7.02, "Zr": 5.46}, "method": "One cell of this glass, which learned potentials quenched from the melt and DFT then relaxed. One cell's values scatter about the glass's. Springs kept the hot anions from pairing. So fast a quench leaves more disorder than a real glass has, and the composition may really crystallise or unmix. VASP then calculated the cells in r²SCAN+rVV10 at one k-point, without spin. A cell counts as relaxed if no force is over 0.15 eV/Å. A learned potential proposes how the ions follow a strain or a field, and directions in which it slides are pinned. That can leave one cell's modulus a fifth too high. The moduli are Voigt's averages, an upper bound. Neighbours are counted within 1.32 times the cation's usual distance to its three nearest anions, and their means are over the cations. The mean bond length averages each kind of bond's median. The formation energy is from the elements' crystals and molecules, whose runs had their own cutoff and k-meshes, with no correction. The electrons' responses are plain r²SCAN's. The spectrum is of independent electrons on a finer mesh, with the empty bands raised by HSE06's shift. Tauc's line is fitted where α is 30,000 to 200,000 per cm, and no gap is given where it ends well below the cells' lowest transitions. The index is at 633 nm, from ε∞ in a finite field, with that spectrum's dispersion.", "check_against_measurements": {"summary": "Against measurements on dense films and bulk glasses of oxides and oxynitrides, this method's mean error, and its root-mean-square error in a change, were: density 1% low and 5% (45 cases); Young's modulus 18% low and 21% (29 cases); index 1% high and 3% (34 cases); dielectric constant κ 3% low and 37% (76 cases); Tauc gap 13% low and 23% (31 cases, and 1 with no value). Over amorphous materials of all sorts, they were 1% high and 2% for 50 bond lengths, and 1% high and 13% for 53 coordination numbers. No formation energy or thermal conductivity was compared.", "properties": {"density": {"bar": "met", "least_change_taken_as_resolved": "12%"}, "Young's modulus": {"bar": "missed, with an error in a change of 21% (23% among films), against a bar of 11% and 64% for predicting no change", "least_change_taken_as_resolved": "26%"}, "refractive index": {"bar": "missed, with an error in a change of 4.1% among films, against a bar of 3.5% and 19% for predicting no change", "least_change_taken_as_resolved": "7%"}, "dielectric constant κ": {"bar": "missed, with an error in a change of 37% (45% among films), against a bar of 15% and 90% for predicting no change", "least_change_taken_as_resolved": "57%"}, "Tauc gap": {"bar": "missed, with an error in a change of 23%, against a bar of 9% and 39% for predicting no change", "least_change_taken_as_resolved": "26%"}, "mean bond length": {"bar": "missed, with an error in a change of 2.7% among films, against a bar of 2% and 22% for predicting no change", "least_change_taken_as_resolved": "4%"}, "mean coordination number": {"bar": "missed, with an error in a change of 13% (15% among films), against a bar of 10% and 69% for predicting no change", "least_change_taken_as_resolved": "17%"}}}, "atoms_in_the_cell": {"Al": 7, "Hf": 19, "N": 27, "O": 34, "Si": 7, "Zr": 6}, "density_g_per_cm3": 7.092, "youngs_modulus_gpa": 153.784, "mean_coordination": 5.333, "mean_bond_length_angstrom": 2.044, "formation_energy_ev_per_atom": -2.582, "static_dielectric_constant": 18.41, "refractive_index": 2.245, "tauc_gap_ev": 3.699, "bulk_modulus_gpa": 120.97, "shear_modulus_gpa": 59.693, "electronic_dielectric_constant": 4.804, "hse06_gap_between_levels_at_gamma_ev": 3.841, "failures": [], "structure_from_the_learned_potential": {"cubic_cell_side_angstrom": 10.701, "positions_angstrom": {"Al": [[6.389, 5.176, 3.248], [9.819, 5.091, 5.924], [2.152, 7.271, 1.614], [3.578, 6.452, 7.31], [1.463, 3.741, 7.835], [9.421, 6.565, 8.406], [0.838, 6.021, 4.138]], "Hf": [[0.175, 8.841, 9.794], [5.195, 2.032, 0.796], [8.537, 10.18, 7.558], [4.106, 1.04, 3.779], [0.519, 1.126, 9.288], [8.686, 7.535, 5.184], [5.165, 0.061, 8.996], [4.748, 7.227, 0.122], [5.962, 8.067, 2.948], [1.923, 6.108, 9.834], [3.066, 8.765, 4.267], [0.991, 2.986, 4.606], [9.947, 1.082, 1.46], [0.801, 8.291, 6.785], [10.421, 4.416, 0.415], [3.265, 4.494, 2.387], [7.124, 0.378, 2.864], [7.726, 8.644, 10.187], [7.966, 1.696, 9.684]], "N": [[9.007, 8.374, 8.64], [0.627, 7.119, 8.57], [2.888, 2.165, 5.199], [5.165, 5.784, 6.621], [2.191, 4.721, 4.132], [7.226, 10.366, 9.224], [10.671, 6.762, 5.604], [9.35, 1.33, 8.05], [10.681, 1.392, 5.62], [9.507, 9.305, 5.878], [3.285, 5.938, 0.9], [0.875, 10.006, 8.233], [5.54, 3.028, 6.425], [8.455, 5.934, 6.876], [1.331, 0.941, 0.583], [6.913, 6.561, 4.401], [4.078, 8.317, 2.022], [10.137, 4.657, 4.085], [3.505, 2.424, 2.066], [5.243, 0.352, 2.022], [1.87, 2.013, 8.108], [0.03, 3.73, 6.699], [6.808, 0.321, 6.519], [6.617, 6.909, 10.005], [4.456, 10.11, 4.991], [8.117, 2.899, 6.174], [6.989, 9.448, 4.15]], "O": [[3.885, 10.536, 7.573], [4.613, 7.43, 4.473], [3.679, 6.821, 9.034], [1.487, 3.696, 1.368], [2.72, 7.676, 6.33], [9.885, 2.502, 10.336], [9.739, 10.559, 10.423], [8.822, 5.255, 1.59], [4.775, 9.178, 10.258], [1.118, 4.368, 9.465], [9.234, 5.455, 9.784], [7.644, 9.089, 1.693], [6.197, 1.601, 4.26], [3.891, 0.864, 10.403], [1.647, 7.389, 3.291], [5.937, 1.87, 9.589], [1.509, 9.727, 5.31], [7.769, 1.315, 1.005], [9.497, 7.996, 0.541], [9.008, 0.914, 3.36], [5.93, 3.903, 0.928], [7.395, 3.803, 9.135], [9.316, 7.596, 3.27], [6.174, 6.338, 1.834], [1.905, 8.523, 0.312], [2.707, 10.405, 2.991], [0.905, 1.723, 2.984], [0.758, 6.202, 0.808], [9.71, 3.089, 1.968], [7.535, 3.899, 3.381], [2.727, 4.852, 7.226], [4.837, 4.507, 3.728], [6.224, 8.347, 6.394], [10.289, 9.793, 2.314]], "Si": [[9.675, 2.322, 6.669], [1.869, 2.114, 1.649], [9.014, 4.216, 2.905], [9.245, 8.575, 2.023], [5.755, 6.955, 5.585], [6.056, 9.816, 5.548], [6.71, 1.933, 5.851]], "Zr": [[2.313, 0.626, 6.727], [10.398, 10.491, 4.462], [6.939, 4.412, 7.268], [3.972, 4.028, 5.612], [3.345, 10.097, 1.026], [7.307, 5.176, 0.083]]}}, "structure_relaxed_by_dft": {"cubic_cell_side_angstrom": 10.71, "positions_angstrom": {"Al": [[6.399, 5.174, 3.258], [9.836, 5.107, 5.93], [2.168, 7.287, 1.617], [3.578, 6.453, 7.321], [1.461, 3.743, 7.846], [9.413, 6.572, 8.423], [0.841, 6.034, 4.138]], "Hf": [[0.171, 8.837, 9.804], [5.178, 2.036, 0.782], [8.552, 10.188, 7.554], [4.122, 1.056, 3.794], [0.52, 1.121, 9.287], [8.686, 7.556, 5.183], [5.178, 0.06, 9.022], [4.758, 7.222, 0.098], [5.966, 8.053, 2.956], [1.918, 6.105, 9.841], [3.073, 8.758, 4.271], [0.979, 3.001, 4.624], [9.952, 1.076, 1.456], [0.808, 8.29, 6.783], [10.435, 4.407, 0.42], [3.276, 4.51, 2.387], [7.135, 0.368, 2.853], [7.705, 8.673, 10.181], [7.975, 1.718, 9.69]], "N": [[8.994, 8.38, 8.641], [0.609, 7.126, 8.581], [2.883, 2.181, 5.206], [5.163, 5.792, 6.631], [2.204, 4.738, 4.137], [7.247, 10.402, 9.22], [10.674, 6.778, 5.601], [9.357, 1.331, 8.056], [10.676, 1.397, 5.611], [9.534, 9.32, 5.87], [3.293, 5.946, 0.9], [0.874, 10.014, 8.24], [5.538, 3.034, 6.414], [8.461, 5.933, 6.873], [1.312, 0.967, 0.591], [6.909, 6.562, 4.409], [4.063, 8.308, 2.049], [10.147, 4.668, 4.093], [3.501, 2.425, 2.08], [5.242, 0.371, 2.027], [1.869, 2.01, 8.101], [0.032, 3.731, 6.697], [6.819, 0.318, 6.521], [6.627, 6.895, 9.992], [4.447, 10.128, 5.014], [8.118, 2.893, 6.183], [6.981, 9.445, 4.15]], "O": [[3.89, 10.539, 7.602], [4.626, 7.457, 4.5], [3.682, 6.821, 9.046], [1.489, 3.716, 1.382], [2.716, 7.665, 6.333], [9.886, 2.505, 10.344], [9.75, 10.556, 10.426], [8.845, 5.258, 1.598], [4.855, 9.183, 10.301], [1.115, 4.36, 9.476], [9.245, 5.458, 9.8], [7.641, 9.114, 1.691], [6.2, 1.575, 4.267], [3.881, 0.849, 10.418], [1.634, 7.409, 3.287], [5.936, 1.869, 9.586], [1.524, 9.731, 5.329], [7.784, 1.307, 0.997], [9.479, 7.999, 0.522], [9.013, 0.894, 3.361], [5.912, 3.912, 0.899], [7.411, 3.802, 9.133], [9.288, 7.599, 3.265], [6.191, 6.334, 1.835], [1.91, 8.535, 0.314], [2.716, 10.431, 3.015], [0.903, 1.73, 3.001], [0.768, 6.213, 0.795], [9.719, 3.086, 1.973], [7.542, 3.896, 3.375], [2.728, 4.853, 7.248], [4.85, 4.495, 3.728], [6.263, 8.358, 6.403], [10.29, 9.791, 2.302]], "Si": [[9.679, 2.324, 6.675], [1.865, 2.127, 1.663], [9.03, 4.217, 2.916], [9.239, 8.576, 2.008], [5.768, 6.96, 5.605], [6.054, 9.832, 5.551], [6.713, 1.93, 5.858]], "Zr": [[2.342, 0.628, 6.722], [10.43, 10.498, 4.45], [6.954, 4.419, 7.268], [3.968, 4.046, 5.614], [3.354, 10.098, 1.062], [7.328, 5.188, 0.092]]}}, "run_times": ["melt and quench on the learned potential PET-MAD-S 1.6 (with VASP's single points, to correct its pressure), 6 runs (100 to 103 atoms): 6,364 to 9,401 s each on 4 vCPUs (AMD EPYC).", "r²SCAN+rVV10 relaxation in VASP, 6 runs (100 to 103 atoms): 352 to 810 s each on 16 vCPUs (AMD EPYC, Intel Xeon).", "r²SCAN response to a field in VASP, 4 runs (100 atoms): 1,444 to 1,618 s each on 16 vCPUs (AMD EPYC).", "r²SCAN+rVV10 force constants in VASP, 4 runs (100 atoms): 564 to 887 s each on 16 vCPUs (AMD EPYC, Intel Xeon).", "r²SCAN+rVV10 elastic constants in VASP, 6 runs (100 to 103 atoms): 844 to 1,278 s each on 16 vCPUs (AMD EPYC, Intel Xeon).", "HSE06 levels in VASP, 4 runs (100 atoms): 201 to 296 s each on 16 vCPUs (AMD EPYC).", "r²SCAN optical spectrum in VASP, 4 runs (100 atoms): 630 to 941 s each on 16 vCPUs (AMD EPYC, Intel Xeon)."]}